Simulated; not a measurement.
{"formula": "Mg2VN3", "space_group": "C2/c", "property": "phonon spectrum", "method": {"name": "harmonic phonons by finite displacements in r²SCAN", "program": "Our DFT code for the forces and phonopy 4.13 for the dynamical matrices, with our own scripts for the force constants, their interpolation and the sums", "known_error": "In our tests of r²SCAN, 11 of 136 crystals with a measured structure had an imaginary mode, and in 7 crystals whose lowest mode was at 20i to 73i cm⁻¹, VASP's lay within 9 cm⁻¹ of it. Those tests had phonopy's usual interpolation, and not this one, which hasn't been tested against measurement. It's least sure for the softest sound waves, which it can make too stiff or too soft, above all in layers, chains or molecules."}, "notes": ["The force constants are from frozen waves at 6 distinct wavevectors, on a superlattice that is at least 10 Å across.", "The LO–TO splitting is from Born charges and ε∞ found by perturbation theory in our DFT code with r²SCAN.", "The optical frequencies at Γ are without the shift of the longitudinal modes.", "The zone's boundary is listed only where a wave doubles the cell.", "A negative frequency is an imaginary one.", "Wavevectors q are in the reciprocal axes of the conventional cell."], "caution": "Some of these results are doubtful; see the notes after them.", "values": {"has_imaginary_modes": true, "most_imaginary_frequency_cm-1": -244, "most_imaginary_at": "Γ", "highest_frequency_cm-1": 873, "optical_frequencies_at_gamma_cm-1": [-244, -67, 255, 277, 279, 287, 287, 309, 320, 339, 366, 376, 390, 402, 402, 402, 407, 441, 447, 472, 505, 513, 526, 561, 561, 567, 617, 635, 705, 706, 707, 783, 815], "highest_longitudinal_frequency_at_gamma_cm-1": 873, "frequencies_at_zone_boundary_cm-1": {"q = (1/2, 1/2, 0)": [-210, -64, 140, 166, 172, 194, 250, 268, 277, 308, 311, 314, 325, 326, 337, 382, 386, 415, 420, 436, 443, 463, 481, 494, 506, 533, 564, 569, 590, 592, 660, 684, 735, 786, 831, 834], "q = (1, 0, 0)": [-190, -61, 148, 189, 218, 227, 229, 283, 286, 301, 305, 313, 318, 345, 357, 378, 392, 398, 402, 442, 452, 473, 477, 506, 508, 534, 540, 546, 573, 603, 684, 716, 746, 770, 790, 820], "q = (1/2, 1/2, 1/2)": [72, 105, 124, 196, 214, 238, 244, 277, 289, 292, 320, 332, 342, 342, 360, 377, 390, 409, 424, 430, 465, 477, 484, 498, 505, 531, 538, 546, 568, 600, 673, 716, 754, 767, 806, 822], "q = (0, 0, 1/2)": [92, 92, 160, 160, 219, 219, 271, 271, 283, 283, 313, 313, 321, 321, 370, 370, 414, 414, 420, 420, 455, 455, 485, 485, 514, 514, 550, 550, 591, 591, 714, 714, 777, 777, 803, 803], "q = (1, 0, 1/2)": [134, 134, 195, 195, 212, 212, 254, 254, 294, 294, 321, 321, 359, 359, 385, 385, 400, 400, 418, 418, 485, 485, 497, 497, 522, 522, 570, 570, 616, 616, 668, 668, 712, 712, 800, 800]}, "dispersion_cm-1": {"(ζ, 0, 0)": {"ζ = 0": [-229, -67, 0, 0, 0, 255, 277, 279, 287, 295, 309, 328, 339, 366, 375, 395, 402, 402, 407, 441, 446, 447, 472, 507, 513, 526, 561, 567, 572, 617, 705, 706, 707, 773, 783, 815], "ζ = 1/2*": [-208, -69, 106, 109, 180, 209, 276, 283, 290, 296, 301, 310, 332, 351, 362, 383, 404, 407, 410, 431, 443, 455, 493, 506, 522, 529, 538, 557, 572, 610, 685, 719, 724, 771, 788, 820], "ζ = 1": [-190, -61, 148, 189, 218, 227, 229, 283, 286, 301, 305, 313, 318, 345, 357, 378, 392, 398, 402, 442, 452, 473, 477, 506, 508, 534, 540, 546, 573, 603, 684, 716, 746, 770, 790, 820]}, "(0, ζ, 0)": {"ζ = 0": [-244, -67, 0, 0, 0, 255, 277, 279, 287, 287, 309, 320, 339, 366, 376, 390, 402, 402, 407, 441, 447, 448, 474, 505, 513, 526, 561, 561, 570, 617, 635, 705, 707, 783, 815, 873], "ζ = 1/2*": [-211, -67, 111, 166, 201, 204, 237, 252, 273, 298, 309, 315, 319, 348, 361, 374, 403, 418, 422, 428, 456, 461, 481, 495, 500, 518, 540, 570, 587, 594, 676, 697, 724, 783, 816, 855], "ζ = 1": [-190, -61, 148, 189, 218, 227, 229, 283, 286, 301, 305, 313, 318, 345, 357, 378, 392, 398, 402, 442, 452, 473, 477, 506, 508, 534, 540, 546, 573, 603, 684, 716, 746, 770, 790, 820]}, "(0, 0, ζ)": {"ζ = 0": [-67, 0, 0, 0, 148, 255, 277, 279, 287, 288, 309, 339, 349, 366, 375, 401, 402, 402, 407, 438, 441, 447, 472, 506, 513, 526, 561, 567, 570, 617, 705, 706, 707, 783, 815, 819], "ζ = 1/4*": [-21, 81, 94, 147, 167, 240, 261, 273, 292, 299, 301, 326, 336, 350, 368, 378, 407, 418, 419, 430, 439, 459, 475, 505, 508, 509, 540, 578, 578, 604, 707, 709, 735, 792, 804, 817], "ζ = 1/2": [92, 92, 160, 160, 219, 219, 271, 271, 283, 283, 313, 313, 321, 321, 370, 370, 414, 414, 420, 420, 455, 455, 485, 485, 514, 514, 550, 550, 591, 591, 714, 714, 777, 777, 803, 803]}}, "density_of_states": {"bin_width_cm-1": 50, "percent_of_modes": [1, 2, 3, 4, 6, 9, 10, 10, 9, 9, 9, 8, 1, 3, 5, 4, 5, 0], "percent_imaginary": 2.4}, "mean_frequency_cm-1": null, "zero_point_energy_meV_per_atom": null, "vibrational_entropy_J_per_K_mol_atoms": null, "isochoric_heat_capacity_J_per_K_mol_atoms": null}, "structure": {"cell": {"a": 9.304, "b": 5.967, "c": 5.461, "beta": 118.22}, "sites": [["Mg", "8f", 0.1669, 0.0834, 0.0819], ["V", "4e", 0, 0.4157, 0.25], ["N", "4e", 0, 0.117, 0.25], ["N", "8f", 0.1505, 0.4347, 0.0602]], "relaxed_in": "r²SCAN", "starting_structure": "a guess, made by putting other elements into another crystal's structure, and relaxing or resizing it with learned potentials"}, "ground_state": {"method": "r²SCAN", "program": "our DFT code", "energy_above_hull_meV_per_atom": 21, "magnetic_order": "none"}, "notes_on_the_results": {"notes": ["For the interpolation, each force constant, apart from the dipoles' part, which is summed by Ewald's method, is shared among its pair's periodic images, with weights that fall as the seventh power of their distance, and the shares are then adjusted to meet Born and Huang's conditions of rotational invariance and zero stress. That leaves the modes at the superlattice's own wavevectors as they were calculated.", "There are imaginary modes at 3 of the 6 wavevectors that were calculated. The lowest calculated mode is 244i cm⁻¹ at Γ. It has 54% of its kinetic energy on V and 39% on N, and moves the atoms mostly along c. So the crystal would distort at 0 K, unless zero-point motion prevents it. Heat can make such a structure stable, which harmonic phonons can't show.", "The sums over the modes don't count as values, since they need every mode to be real. With every imaginary mode, which is 2.4% of all, taken as a real one of the same size, the sums over the zone give a mean frequency of 429 cm⁻¹, a zero-point energy of 79.9 meV per atom, and at 298 K an entropy of 14.8 and a heat capacity of 17.4 J/(K·mol of atoms). The lowest gap in the spectrum runs from 622 to 635 cm⁻¹.", "The dispersion's lines are in the reciprocal axes of the conventional cell, and run from Γ up to the wave that doubles the primitive cell. A point with * is interpolated, which is least sure for the lowest branches, and can make a real mode imaginary, or an imaginary one real. At ζ = 0 the longitudinal modes have their shift for that direction.", "The remaining notes are on the crystal's structure and ground state.", "The crystal lies 21 meV per atom above another structure of this formula, one from the Materials Project in space group Cmc2_1.", "At its size, the gap in r²SCAN is typically 20 to 40% too narrow, by our tests, and can be under half the real one."]}, "run_times": {"this_property": ["Our DFT code, r²SCAN single point, 85 runs: from 8 s (12 atoms, 384 k-points) to 84 s (24 atoms, 192 k-points) on 16 vCPUs, summing to 39 min.", "Our DFT code, r²SCAN DFPT permittivity and Born charges with their ground state (12 atoms, 180 k-points, further k-points of its own for the field's response): 24 s on 16 vCPUs (AMD EPYC).", "phonopy, phonon spectrum and thermal properties from given force constants (12 atoms): 6 s on 4 vCPUs (AMD EPYC).", "phonopy, phonon spectrum and thermal properties from given force constants (12 atoms): 40 s on 1 vCPU (Intel Xeon).", "phonopy, phonon density of states from given force constants (12 atoms): 15 s on 1 vCPU (Intel Xeon).", "phonopy, phonon dispersion from given force constants (12 atoms): 1 s on 1 vCPU (Intel Xeon).", "Together these used 10 vCPU-hours."]}}